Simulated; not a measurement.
{"material": "amorphous SiO₂/largely crystalline HfO₂ with an oxide layer of 75% Nb and 25% Mg", "family": "dipole layers between amorphous silica and largely crystalline hafnia", "design": {"dopant": "Mg", "codopant": "Nb", "share": 75}, "added_cations_1e14_per_cm2": {"Mg": 1.81, "Nb": 5.44}, "method": "Learned potentials made this structure. NEP89 quenched the two films, and PET-MAD relaxed them, and then, with every mass set to 25 u, melted the middle of the stack at 5000 K, held it at 3200 K for 4.5 ps, cooled it to 1400 K in 9 ps and then to 100 K, and relaxed it. r²SCAN at 500 eV (PAW, Γ point, dipole correction) then relaxed it for up to 12 steps, towards 0.12 eV/Å. Atoms tagged 0 stayed where the potentials put them, and those tagged 2 moved as one body. The undoped stacks' and crystalline oxides' values were calculated beforehand in the DFT code, with the same PAW files. A threshold shift is the vacuum step of a blank, which is the same stack with a layer of HfO₂, less this stack's.", "check_against_measurements": "This method missed its check: for six elements, differences between mean shifts were 0.32 V off, where 0.25 was allowed and predicting no change gives 0.44. That supports a large change's direction, and not its size. The other quantities are unchecked. No measured shift was compared for Nb.", "limits": "There is no silicon channel, gate metal or fixed charge, and the layer was put at the interface by hand. The potentials have no explicit long-range electrostatics. PET-MAD's energies favour large dipoles more than r²SCAN's do, so it probably exaggerates differences between layers. The slab's free faces can set its gap. The melt's height is fixed by an assumed volume for each oxide, which the added thickness mostly repeats.", "note": "This is one small glass. Its step scatters from glass to glass by 0.6 to 1.2 V, depending on the layer, so only the mean of many is a prediction. A state's shares are as the DFT code divides it among the atoms, and another division would give other shares.", "zero_of_the_shifts": "The blank only adds HfO₂ to HfO₂, which should shift nothing, yet its vacuum step lies 0.26 ± 0.05 V from that of the stack with no layer, for an unknown cause. So the zero of these shifts is unsure by about that much, and those from the blank were mostly more negative than the measured ones. This layer's mean shift is negative from the blank and positive from the stack with no layer, so the calculation doesn't show which way it moves a threshold.", "threshold_shift_of_all_cells_V": {"mean": -0.23, "standard_error": 0.07, "cells": 128, "mean_from_the_stack_with_no_layer": 0.035}, "r2SCAN": {"vacuum_step_hafnia_less_silica_eV": -2.222, "slab_gap_eV": 3.058, "highest_filled_state_shares": {"Si": 0.02, "O": 0.96, "Hf": 0.0, "Nb": 0.02, "Mg": 0.01}, "lowest_empty_state_shares": {"Si": 0.01, "O": 0.31, "Hf": 0.05, "Nb": 0.63, "Mg": 0.0}, "threshold_shift_V": -0.083, "largest_force_left_eV_per_angstrom": 0.119, "dopants": {"Mg": {"effective_coordination_number": 4.08, "oxygen_bond_angstrom": 2.052, "share_of_its_oxygens_on_Si": 0.67, "share_of_its_oxygens_on_Hf": 0.22}, "Nb": {"effective_coordination_number": 5.05, "oxygen_bond_angstrom": 1.946, "share_of_its_oxygens_on_Si": 0.39, "share_of_its_oxygens_on_Hf": 0.55}}, "Si_O_Si_bridges": 40, "oxygens_on_one_Si": 17, "O_O_bonds": 0}, "structure_from_the_learned_potentials": {"cell_angstrom": [10.5, 10.5, 29.0], "elements": "Si O Si Si Si O O Si O O Si O O O O O Si O Si O O O O Si O Si Si O O O O Si O O O Si Si Si O O O Si Si Si Si O Si O O O O O O Si O O Si O O O O O O O O O Si O O Si O O Hf Hf O O O O Hf O Hf O O O O O O O Hf O O O O Hf Hf O O O Hf Hf O O Hf Hf O O O Hf O O O O O O O Hf Hf O Hf O O O O O O O O Hf O Hf O Hf Hf O O Hf O Hf O Hf O Hf Hf O Nb Mg O Nb O O O O O O O O O Nb Nb O O O O O O O Nb Mg Nb", "tags": "0001010000011000011101010110001101000011101101101010110000110100111010112122212111221112112122221221222122112211222122111122111212112112212211111111111111111111111111111", "positions_angstrom": [[4.517, 4.554, 6.015], [3.075, 4.313, 6.709], [4.161, 9.939, 6.033], [3.533, 8.464, 14.364], [8.043, 7.101, 6.098], [4.255, 0.546, 10.069], [4.951, 3.144, 5.359], [3.866, 0.668, 8.513], [1.1, 3.578, 8.376], [8.564, 9.489, 8.464], [5.426, 1.963, 6.376], [9.163, 9.762, 11.028], [10.27, 1.407, 12.002], [9.339, 2.092, 8.104], [1.422, 2.11, 6.268], [8.844, 5.83, 5.502], [1.598, 0.598, 6.849], [5.016, 8.583, 10.763], [4.34, 0.427, 15.456], [6.774, 10.381, 9.958], [9.036, 8.365, 6.16], [5.797, 0.747, 14.783], [6.899, 2.22, 6.942], [8.294, 3.645, 14.072], [2.257, 0.732, 8.327], [5.982, 7.267, 10.674], [8.023, 9.358, 9.959], [7.51, 6.721, 7.596], [4.508, 1.939, 7.73], [8.569, 0.456, 6.207], [10.339, 6.941, 13.619], [8.758, 6.645, 14.066], [5.689, 4.797, 7.122], [2.852, 5.253, 12.135], [2.621, 10.382, 5.813], [6.006, 6.187, 7.895], [9.541, 4.578, 6.217], [8.461, 1.982, 6.722], [0.197, 3.993, 12.756], [5.693, 6.218, 9.462], [7.483, 7.882, 10.424], [9.264, 9.726, 6.997], [3.092, 3.349, 15.687], [0.59, 8.392, 14.085], [1.624, 3.633, 6.822], [6.845, 3.125, 14.609], [9.506, 0.042, 12.402], [5.227, 0.574, 5.561], [5.154, 3.487, 12.378], [0.638, 4.596, 5.958], [1.57, 3.006, 15.458], [5.017, 7.252, 7.174], [8.155, 0.231, 13.313], [5.406, 10.177, 10.819], [9.304, 4.631, 7.851], [4.519, 5.859, 5.024], [5.155, 7.275, 5.547], [0.322, 10.137, 7.041], [3.996, 6.75, 14.18], [10.473, 9.629, 13.313], [6.736, 7.377, 5.163], [9.365, 3.194, 15.204], [4.384, 8.617, 5.126], [4.37, 9.854, 7.672], [8.196, 5.218, 13.623], [9.75, 3.441, 10.319], [9.866, 2.987, 11.884], [8.979, 3.137, 5.7], [5.119, 8.751, 13.907], [10.008, 3.449, 8.736], [3.256, 10.169, 14.572], [8.332, 2.915, 12.589], [3.663, 2.964, 22.455], [1.663, 6.652, 19.906], [8.906, 1.553, 21.97], [3.665, 1.592, 23.93], [1.916, 4.082, 22.153], [0.042, 0.171, 19.54], [0.164, 2.967, 22.451], [7.711, 2.919, 20.238], [5.019, 1.02, 19.91], [10.39, 5.63, 19.973], [5.411, 1.553, 21.969], [3.661, 6.851, 23.901], [9.554, 7.535, 17.877], [3.291, 0.115, 19.774], [5.775, 5.888, 15.958], [1.918, 9.338, 22.141], [5.447, 7.185, 19.637], [5.08, 2.339, 18.328], [7.163, 4.412, 23.974], [0.238, 8.121, 20.344], [3.66, 4.409, 23.976], [0.166, 8.222, 22.422], [5.411, 5.56, 23.539], [8.912, 4.079, 22.159], [5.736, 6.361, 11.985], [3.669, 9.648, 23.96], [8.916, 0.297, 23.547], [0.003, 9.493, 17.554], [5.411, 4.08, 22.164], [0.165, 4.412, 23.968], [7.166, 8.218, 22.426], [6.219, 2.486, 16.473], [0.162, 6.852, 23.893], [5.409, 6.807, 21.947], [3.654, 2.683, 20.334], [8.982, 7.248, 19.798], [5.42, 9.336, 22.144], [1.915, 6.811, 21.943], [2.512, 4.909, 19.423], [2.102, 8.171, 13.595], [7.16, 1.594, 23.931], [0.167, 9.649, 23.96], [0.165, 1.593, 23.921], [9.246, 4.036, 19.331], [3.667, 8.219, 22.423], [7.16, 6.852, 23.902], [7.459, 5.931, 17.066], [3.517, 7.794, 20.161], [4.188, 6.849, 17.871], [5.248, 9.258, 18.989], [8.907, 6.808, 21.944], [7.17, 9.648, 23.965], [7.178, 7.981, 20.388], [5.337, 5.124, 19.517], [6.883, 0.359, 19.734], [1.915, 5.56, 23.532], [1.848, 10.101, 17.805], [7.16, 2.965, 22.456], [0.088, 2.745, 20.366], [8.727, 1.132, 19.833], [8.913, 5.559, 23.534], [4.641, 10.203, 16.883], [6.701, 7.613, 17.904], [5.418, 0.297, 23.548], [1.919, 1.555, 21.968], [0.344, 6.369, 16.724], [8.916, 9.337, 22.142], [1.919, 0.298, 23.546], [7.12, 0.937, 17.125], [1.619, 1.314, 19.671], [3.388, 8.9, 18.022], [7.185, 3.978, 17.225], [6.794, 9.515, 14.056], [6.307, 1.982, 12.957], [7.971, 5.635, 19.073], [3.921, 6.154, 16.028], [1.827, 5.827, 15.526], [1.502, 2.362, 17.994], [5.747, 0.198, 12.294], [0.351, 8.422, 15.706], [9.258, 2.299, 18.198], [3.593, 4.243, 17.012], [10.206, 4.594, 17.454], [7.141, 9.216, 15.861], [8.913, 6.399, 15.691], [4.493, 5.114, 12.797], [4.037, 4.007, 18.956], [4.033, 2.019, 15.833], [3.82, 4.343, 14.638], [1.597, 7.447, 18.021], [8.591, 9.742, 18.435], [10.275, 0.683, 16.427], [7.863, 7.906, 13.644], [3.379, 8.114, 15.996], [6.81, 9.674, 17.792], [1.357, 5.317, 13.455], [0.038, 2.5, 16.665]]}, "structure_after_r2SCAN": {"cell_angstrom": [10.5, 10.5, 29.0], "elements": "Si O Si Si Si O O Si O O Si O O O O O Si O Si O O O O Si O Si Si O O O O Si O O O Si Si Si O O O Si Si Si Si O Si O O O O O O Si O O Si O O O O O O O O O Si O O Si O O Hf Hf O O O O Hf O Hf O O O O O O O Hf O O O O Hf Hf O O O Hf Hf O O Hf Hf O O O Hf O O O O O O O Hf Hf O Hf O O O O O O O O Hf O Hf O Hf Hf O O Hf O Hf O Hf O Hf Hf O Nb Mg O Nb O O O O O O O O O Nb Nb O O O O O O O Nb Mg Nb", "tags": "0001010000011000011101010110001101000011101101101010110000110100111010112122212111221112112122221221222122112211222122111122111212112112212211111111111111111111111111111", "positions_angstrom": [[4.517, 4.554, 6.015], [3.075, 4.313, 6.709], [4.161, 9.939, 6.033], [3.499, 8.721, 14.302], [8.043, 7.101, 6.098], [4.231, 0.586, 10.076], [4.951, 3.144, 5.359], [3.866, 0.668, 8.513], [1.1, 3.578, 8.376], [8.564, 9.489, 8.464], [5.426, 1.963, 6.376], [9.11, 9.942, 11.03], [10.239, 1.613, 11.997], [9.339, 2.092, 8.104], [1.422, 2.11, 6.268], [8.844, 5.83, 5.502], [1.598, 0.598, 6.849], [5.03, 8.653, 10.785], [4.298, 0.69, 15.391], [6.744, 10.437, 9.9], [9.036, 8.365, 6.16], [5.757, 1.006, 14.727], [6.899, 2.22, 6.942], [8.233, 3.899, 14.014], [2.257, 0.732, 8.327], [6.005, 7.34, 10.674], [8.015, 9.441, 9.954], [7.51, 6.721, 7.596], [4.508, 1.939, 7.73], [8.569, 0.456, 6.207], [10.312, 7.182, 13.553], [8.727, 6.89, 13.988], [5.689, 4.797, 7.122], [2.839, 5.458, 12.089], [2.621, 10.382, 5.813], [6.006, 6.187, 7.895], [9.541, 4.578, 6.217], [8.461, 1.982, 6.722], [0.158, 4.221, 12.711], [5.71, 6.278, 9.472], [7.501, 7.967, 10.449], [9.264, 9.726, 6.997], [3.033, 3.601, 15.651], [0.565, 8.628, 14.031], [1.624, 3.633, 6.822], [6.782, 3.395, 14.557], [9.466, 0.256, 12.377], [5.227, 0.574, 5.561], [5.059, 3.621, 12.328], [0.638, 4.596, 5.958], [1.51, 3.255, 15.419], [5.017, 7.252, 7.174], [8.129, 0.485, 13.301], [5.408, 10.248, 10.806], [9.304, 4.631, 7.851], [4.519, 5.859, 5.024], [5.155, 7.275, 5.547], [0.322, 10.137, 7.041], [3.944, 6.992, 14.124], [10.452, 9.876, 13.289], [6.736, 7.377, 5.163], [9.299, 3.464, 15.157], [4.384, 8.617, 5.126], [4.37, 9.854, 7.672], [8.167, 5.466, 13.539], [9.706, 3.555, 10.297], [9.832, 3.184, 11.87], [8.979, 3.137, 5.7], [5.094, 8.991, 13.899], [10.008, 3.449, 8.736], [3.22, 10.427, 14.506], [8.29, 3.142, 12.552], [3.54, 3.277, 22.401], [1.549, 6.958, 19.851], [8.783, 1.866, 21.916], [3.542, 1.904, 23.875], [1.793, 4.394, 22.099], [-0.041, 0.48, 19.476], [0.041, 3.28, 22.396], [7.619, 3.223, 20.169], [4.921, 1.322, 19.848], [10.278, 5.943, 19.921], [5.289, 1.866, 21.915], [3.538, 7.164, 23.846], [9.464, 7.788, 17.787], [3.19, 0.423, 19.694], [5.724, 6.178, 15.916], [1.795, 9.651, 22.087], [5.336, 7.479, 19.593], [4.996, 2.654, 18.286], [7.041, 4.725, 23.92], [0.121, 8.432, 20.281], [3.537, 4.722, 23.921], [0.044, 8.534, 22.367], [5.289, 5.872, 23.485], [8.789, 4.392, 22.104], [5.768, 6.46, 12.003], [3.546, 9.96, 23.905], [8.793, 0.61, 23.493], [-0.084, 9.771, 17.493], [5.288, 4.392, 22.109], [0.043, 4.725, 23.914], [7.043, 8.531, 22.371], [6.174, 2.772, 16.445], [0.04, 7.164, 23.839], [5.286, 7.119, 21.893], [3.552, 2.987, 20.283], [8.864, 7.572, 19.715], [5.298, 9.649, 22.09], [1.793, 7.124, 21.889], [2.406, 5.209, 19.383], [2.074, 8.42, 13.524], [7.038, 1.906, 23.877], [0.045, 9.962, 23.905], [0.042, 1.906, 23.866], [9.149, 4.347, 19.255], [3.545, 8.532, 22.369], [7.038, 7.165, 23.848], [7.411, 6.237, 17.008], [3.406, 8.099, 20.11], [4.108, 7.137, 17.822], [5.156, 9.557, 18.947], [8.785, 7.121, 21.89], [7.047, 9.961, 23.91], [7.059, 8.276, 20.346], [5.242, 5.414, 19.481], [6.786, 0.659, 19.704], [1.792, 5.872, 23.478], [1.757, 10.37, 17.71], [7.038, 3.278, 22.402], [-0.021, 3.05, 20.315], [8.635, 1.438, 19.774], [8.79, 5.872, 23.48], [4.584, 10.47, 16.824], [6.632, 7.903, 17.871], [5.296, 0.61, 23.494], [1.796, 1.868, 21.914], [0.29, 6.636, 16.647], [8.793, 9.649, 22.088], [1.796, 0.61, 23.491], [7.065, 1.235, 17.118], [1.52, 1.634, 19.633], [3.3, 9.192, 17.956], [7.144, 4.275, 17.163], [6.773, 9.756, 14.027], [6.266, 2.167, 12.916], [7.872, 5.937, 19.018], [3.866, 6.431, 15.971], [1.777, 6.074, 15.472], [1.427, 2.659, 17.951], [5.786, 0.329, 12.256], [0.305, 8.669, 15.644], [9.178, 2.591, 18.147], [3.518, 4.517, 16.966], [10.14, 4.867, 17.391], [7.104, 9.503, 15.852], [8.86, 6.656, 15.61], [4.461, 5.261, 12.773], [3.932, 4.314, 18.909], [3.977, 2.274, 15.787], [3.786, 4.579, 14.61], [1.509, 7.722, 17.961], [8.505, 9.97, 18.436], [10.166, 0.959, 16.384], [7.839, 8.164, 13.588], [3.319, 8.373, 15.933], [6.727, 9.952, 17.761], [1.32, 5.57, 13.367], [-0.036, 2.777, 16.61]]}, "run_times": ["melt and quench of 2 cells with the learned potential PET-MAD, 64 runs (169 atoms): 3,470 to 7,090 s each on 4 vCPUs (AMD EPYC, Intel Xeon).", "r²SCAN relaxation, 128 runs (169 atoms): 114 to 1,054 s each on 16 vCPUs (AMD EPYC, Intel Xeon).", "HSE06 single point, 4 runs (169 atoms): 475 to 845 s each on 16 vCPUs (AMD EPYC, Intel Xeon)."]}